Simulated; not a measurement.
{"formula": "Mn(O2)F4", "space_group": "P-1", "property": "orbital make-up of the electronic states", "method": {"name": "r²SCAN+rVV10, with Löwdin's projections of the states", "program": "our DFT code", "known_error": "In our tests on 61 crystals, our DFT code and VASP agreed within 0.05 eV on a centre and 1 point on a share nine times in ten, but another choice of orbitals often changes a share by 10 to 60% of itself, and typically moves a centre by 0.1 eV, or by 0.3 for an early metal's d and 0.7 for a metal's p."}, "notes": ["Our DFT code projects the states on free atoms' orbitals, made orthogonal by Löwdin's method, and our own script averages over energy, so counts and shares are approximate.", "A shell's centre is the mean energy of the middle 80% of its filled states, over all its element's atoms, and its marks are the means around their 10% and 90% points. Its count includes its share of the bonds, so a formally empty shell has one too.", "What a shell has below the lowest energy that is counted, as in the 2s bands of N, O and F, is left out, so its count can be short.", "Energies are from the Fermi level, and states are counted down to −12 eV. A shell may have gaps between its marks, so its centre is a mean and needn't be a level. Weight in a distant band can pull a mark far out, and the centre too.", "Densities of states are of both spins, and are converged to about 5%, except beside narrow peaks and in dips. Those at the Fermi level are averaged over about 0.1 eV, so beside a steep edge they take in its tail.", "The rest of the states lies in shells that aren't named, such as most elements' outer s, or in no orbital, as between the atoms. Most metals' empty p shells aren't projected on, so their neighbours' counts and shares take in part of that weight.", "The remaining notes are on the crystal's structure and ground state.", "A non-collinear magnetic order, of which none was calculated, may be lower.", "r²SCAN+rVV10 can give a metal moments that are too large, or that the real one lacks, and can choose the wrong order."], "caution": "The crystal's structure or ground state is in some doubt; see the notes after the results.", "values": {"filled_shells": {"Mn 3d": {"electrons_per_atom": 4.7, "centre_eV": -4.29, "lower_mark_eV": -6.7, "upper_mark_eV": -1.3}, "O 2p": {"electrons_per_atom": 3.6, "centre_eV": -5.78, "lower_mark_eV": -8.4, "upper_mark_eV": -0.7}, "F 2p": {"electrons_per_atom": 5.5, "centre_eV": -4.17, "lower_mark_eV": -6.5, "upper_mark_eV": -2.2}}, "states_at_the_fermi_level_per_eV_per_atom": 0.32, "mean_states_per_eV_per_atom_in_ranges_from_the_fermi_level": {"−1.5 to 0 eV": 0.31, "−0.3 to 0 eV": 0.22, "0 to 0.3 eV": 0.26, "0 to 1.5 eV": 0.096}, "shares_at_the_fermi_level_percent": {"Mn 3d": 43, "O 2p": 34, "F 2p": 20, "the rest": 3}, "states_at_the_fermi_level_per_eV_per_atom_of_its_element": {"Mn 3d": 0.96, "O 2p": 0.38, "F 2p": 0.11}}, "structure": {"cell": {"a": 2.995, "b": 4.758, "c": 6.692, "alpha": 78.98, "beta": 87.16, "gamma": 69.77}, "sites": [["Mn", "1a", 0, 0, 0], ["O", "2i", 0.1639, 0.4347, 0.4544], ["F", "2i", 0.0623, 0.9374, 0.7495], ["F", "2i", 0.3612, 0.2679, 0.937]], "relaxed_in": "r²SCAN+rVV10", "starting_structure": "a calculated one from the Alexandria database"}, "ground_state": {"method": "r²SCAN+rVV10", "program": "our DFT code", "energy_above_hull_meV_per_atom": 77, "magnetic_order": "ferromagnetic", "kind_of_order_is_decided_in_this_method": false}, "notes_on_the_results": {"notes": ["Within 1.5 eV of the Fermi level the density of states, per eV and atom and averaged over about 0.1 eV, is highest (0.98) at −1.45 eV. It stays above half of that from −1.63 to −1.32 eV, which reaches beyond those 1.5 eV. Unaveraged, it is under 0.002, as in a gap or a very light band, from about +0.93 to +1.53 eV.", "The remaining notes are on the crystal's structure and ground state.", "The magnetic order is undecided, since the lowest states are too close to rank with confidence.", "The crystal's O₂ or O₃ groups have unpaired electrons, which r²SCAN+rVV10 spreads into a band. The superoxides of K, Rb and Cs are really insulators (Kováčik et al., 2012, arXiv:1206.1423), and this crystal may well be one too."]}, "run_times": {"this_property": ["Our DFT code, r²SCAN+rVV10 single point with density of states (7 atoms, 576 k-points, 3,450-point k-mesh for the density of states, spin-polarised): 64 s on 16 vCPUs (AMD EPYC)."]}}